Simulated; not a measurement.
{"formula": "RbCaTiF6", "space_group": "Imma", "property": "orbital make-up of the electronic states", "method": {"name": "r²SCAN+U (U = 1.4 eV on Ti), with Löwdin's projections of the states", "program": "our DFT code", "known_error": "In our tests on eleven compounds of Cr to Ni, VASP's U, which acts on other orbitals than our DFT code's, gave the d states 1 to 9 points more of the valence edge, in one made the lowest empty state another band's, and moved the d states' centre up by up to 0.4 eV and the anion's p down by up to 0.6 in the five where those were compared, while another choice of orbitals often changes a share by 10 to 60% of itself."}, "notes": ["Our DFT code projects the states on free atoms' orbitals, made orthogonal by Löwdin's method, and our own script averages over energy, so counts and shares are approximate.", "A shell's centre is the mean energy of the middle 80% of its filled states, over all its element's atoms, and its marks are the means around their 10% and 90% points. Its count includes its share of the bonds, so a formally empty shell has one too.", "What a shell has below the lowest energy that is counted, as in the 2s bands of N, O and F, is left out, so its count can be short.", "Energies are from the valence-band top, and states are counted down to −12 eV, or −17 for Rb 4p. A shell may have gaps between its marks, so its centre is a mean and needn't be a level. Weight in a distant band can pull a mark far out, and the centre too.", "The U lowers the filled states of the shell that it acts on and raises the empty ones, so these figures depend on its size.", "The shares of the highest filled and the lowest empty state are means over any states that are degenerate with them. Those within 0.3 eV can differ, since a flatter band nearby can outweigh that state.", "The rest of the states lies in shells that aren't named, such as most elements' outer s, or in no orbital, as between the atoms. Most metals' empty p shells aren't projected on, so their neighbours' counts and shares take in part of that weight.", "The empty d shell of Ca is projected on for the shares, and not for the counts.", "The d shell of Ca is wide enough to take in part of the neighbours' states, so its weight in the filled states can be too high.", "These states are calculated without spin–orbit coupling, which would split Rb 4p.", "The remaining notes are on the crystal's structure and ground state.", "In our tests on five chlorides and bromides, the gap in r²SCAN with a U was up to 1.5 eV too narrow. We have tested no fluoride, whose gap may be several eV too narrow.", "r²SCAN+U can choose the wrong magnetic order, or give one to a crystal that really has none.", "A U can give moments to a compound with one d electron that really has none, as it does the metal SrVO₃, and VO₂, whose ions really pair."], "caution": "The crystal's structure or ground state is in some doubt; see the notes after the results.", "structure": {"cell": {"a": 7.429, "b": 7.596, "c": 10.23}, "sites": [["Rb", "4e", 0, 0.25, 0.6], ["Ca", "4a", 0, 0, 0], ["Ti", "4c", 0.25, 0.25, 0.25], ["F", "4e", 0, 0.25, 0.1747], ["F", "4e", 0, 0.25, 0.8907], ["F", "16j", 0.225, 0.0647, 0.3801]], "relaxed_in": "r²SCAN+U (U = 1.4 eV on Ti)", "starting_structure": "a calculated one from the Alexandria database"}, "values": {"filled_shells": {"Rb 4p": {"electrons_per_atom": 6.0, "centre_eV": -10.46, "lower_mark_eV": -10.5, "upper_mark_eV": -10.4}, "Ti 3d": {"electrons_per_atom": 2.0, "centre_eV": -3.56, "lower_mark_eV": -7.4, "upper_mark_eV": 0.0}, "F 2p": {"electrons_per_atom": 5.7, "centre_eV": -5.26, "lower_mark_eV": -7.1, "upper_mark_eV": -4.2}}, "shares_within_0.3_eV_of_the_valence_band_top_percent": {"Ti 3d": 85, "F 2p": 13, "the rest": 3}, "shares_within_0.3_eV_of_the_conduction_band_bottom_percent": {"Ti 3d": 89, "F 2p": 8, "the rest": 2}, "shares_of_the_highest_filled_state_percent": {"Ti 3d": 88, "F 2p": 10, "the rest": 2}, "shares_of_the_lowest_empty_state_percent": {"Ti 3d": 93, "F 2p": 7, "the rest": 1}, "other_spins_edge_below_the_valence_band_top_eV": 3.99, "other_spins_edge_above_the_conduction_band_bottom_eV": 0.59, "top_and_bottom_have_opposite_spins": false}, "ground_state": {"method": "r²SCAN+U", "program": "our DFT code", "energy_above_hull_meV_per_atom": 55, "magnetic_order": "ferromagnetic", "kind_of_order_is_decided_in_this_method": false}, "notes_on_the_results": {"notes": ["The highest energy at which Rb 4p holds most of the states is −10.33 eV, and the next band begins 2.00 eV above that.", "The remaining notes are on the crystal's structure and ground state.", "The magnetic order is undecided, since the lowest states are too close to rank with confidence.", "The electrons with a U may settle in several states, and this is the lowest that a search found in this cell."]}, "run_times": {"this_property": ["Our DFT code, r²SCAN+U single point with density of states, 2 runs (18 atoms, 5×5×5 k-mesh, 11×11×11 k-mesh for the density of states, spin-polarised): 2.0 to 2.5 min each on 16 vCPUs (Intel Xeon).", "Of these, the runs added for the analysis of the shells (methods run: r²SCAN+U) used 32 vCPU-minutes.", "Of these, the runs added for the analysis of the band edges (methods run: r²SCAN+U) used 41 vCPU-minutes.", "A calculation may also rest on runs that weren't added for it."]}}